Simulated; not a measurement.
{"formula": "Y5Ga3", "space_group": "P6_3/mcm", "property": "electric field gradients and quadrupole couplings", "method": {"name": "r²SCAN", "program": "dft", "known_error": "These runs use the DFT code's usual PAW data, as the ground state did."}, "notes": ["The gradients are for atoms at rest. Vzz is the tensor's principal value of largest size. A coupling is the size of eQVzz/h, for the isotope's tabulated quadrupole moment Q (Stone, IAEA, INDC(NDS)-0833, 2021). A site's number counts its element's sites in the structure's order.", "The gradients are those of the magnetic state, whose order, uneven filling of the orbitals or slight distortion can give a site a gradient or an asymmetry that the structure's symmetry forbids. Where it makes a site's atoms differ, the largest is given. An NQR line leaves out the hyperfine field of that order, which would split it.", "The remaining notes are on the crystal's structure and ground state.", "A real form can lie above another if it is made at high pressure or temperature. DFT can also misrank two forms, as r²SCAN puts rutile above anatase, and hcp Co above bcc."], "caution": "Some of these results are doubtful; see the notes after them.", "values": {"sites": {"Y1": {"Vzz_1e21_V_per_m2": -3.35, "asymmetry": 0.0}, "Y2": {"Vzz_1e21_V_per_m2": -7.38, "asymmetry": 0.19}, "Ga": {"Vzz_1e21_V_per_m2": 7.04, "asymmetry": 0.2, "Vzz_axis": "along c", "isotope": "69Ga", "quadrupole_coupling_size_MHz": 29.1, "highest_NQR_line_MHz": 14.7}}}, "structure": {"cell": {"a": 8.62, "c": 6.596}, "sites": [["Y", "4d", "1/3", "2/3", 0], ["Y", "6g", 0.2543, 0, 0.25], ["Ga", "6g", 0.6068, 0, 0.25]], "relaxed_in": "r²SCAN", "starting_structure": "a calculated one from the Materials Project"}, "ground_state": {"method": "r²SCAN", "program": "dft", "energy_above_hull_meV_per_atom": 30, "magnetic_order": "ferromagnetic"}, "notes_on_the_results": {"notes": ["By Löwdin's projections in the DFT code, Ga's p orbital along the axis of Vzz holds 0.83 electrons, and the two across it 0.97 each on average. These counts move charge from anions to cations, so they compare only between sites with like neighbours, and to about 0.03 electron. In our tests an imbalance of under 0.2 electron followed the gradient poorly.", "At Y1 and Y2, a coarser mesh of k-points may change the gradient by up to a quarter, or by 0.04 × 10²¹ V/m² where it is small.", "The remaining notes are on the crystal's structure and ground state.", "Another structure of this formula, a measured one (COD 1528255) in space group P4/ncc, lies 19 meV per atom below the crystal.", "DFT often gives a metal weak moments that the real one lacks, so this one's may not be real."]}, "run_times": {"this_property": ["r²SCAN single point with electric field gradients (16 atoms, 640 k-points, spin-polarised): 54 s on 16 vCPUs (Intel Xeon).", "r²SCAN single point with electric field gradients on a coarser k-mesh as a check (16 atoms, 288 k-points, spin-polarised): 2.4 min on 4 vCPUs (Intel Xeon).", "r²SCAN single point, 2 runs (16 atoms, 288 k-points, spin-polarised): 49 to 78 s each on 16 vCPUs (AMD EPYC).", "Together these used 58 vCPU-minutes."]}}